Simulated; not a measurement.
{"formula": "CoMnBr4", "space_group": "C2/m", "property": "altermagnetism and spin splitting", "method": {"name": "r²SCAN+U+rVV10 (U = 2.3 eV on Co and 1.7 eV on Mn)", "program": "dft", "known_error": "Its classing of a given order agreed with a second analysis for all 137 antiferromagnets in our tests, so it is as sure as the calculated order and structure."}, "notes": ["These values belong to the calculated collinear order, which may well not be the real one, and another order would have others.", "The remaining notes are on the crystal's structure and ground state.", "In our tests on five chlorides and bromides, the gap in r²SCAN with a U was up to 1.5 eV too narrow.", "r²SCAN+U+rVV10 can choose the wrong magnetic order, or give one to a crystal that really has none."], "structure": {"cell": {"a": 14.022, "b": 3.802, "c": 6.592, "beta": 118.09}, "sites": [["Co", "2a", 0, 0, 0], ["Mn", "2d", 0, 0.5, 0.5], ["Br", "4i", 0.1206, 0, 0.4462], ["Br", "4i", 0.3817, 0, 0.0405]], "relaxed_in": "r²SCAN+U+rVV10 (U = 2.3 eV on Co and 1.7 eV on Mn)", "starting_structure": "a calculated one from the Alexandria database"}, "values": {"is_altermagnet": false, "largest_spin_moment_within_a_sphere_μB": 4.55}, "ground_state": {"method": "r²SCAN+U+rVV10", "program": "dft", "energy_above_hull_meV_per_atom": 5, "magnetic_order": "antiferromagnetic"}, "notes_on_the_results": {"notes": ["In the calculated order, spins are parallel out to 3.80 Å, and opposed in all of the Co–Mn pairs at 6.19 Å and in none at 6.59 Å. The real crystal's pattern can be another.", "It isn't an altermagnet, since a translation takes one spin's atoms to the other's, which makes the two spins' bands the same at every k-point. None of the orders that were searched is one."]}}